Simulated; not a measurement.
{"formula": "LiCuNpS3", "space_group": "Cmcm", "property": "effective masses", "method": {"name": "r²SCAN without spin–orbit coupling or phonons, as the bare bands' conductivity masses, averaged over each edge's carriers at 300 K", "program": "The DFT code and BoltzTraP2 26.3.1"}, "notes": ["A carrier's mass is the harmonic mean over directions.", "The distance to the next band is the least at one k-point, among the states within 0.1 eV of the edge.", "The moments are held in their order, which a real crystal may have lost at 300 K. Another order, even of nearly the same energy, can halve or double a heavy mass.", "Values are capped at 50 mₑ. A heavier mass is only rough, and the interpolation's noise can make it far too light.", "In reality an actinide's 5f bands are much changed by spin–orbit coupling and by correlation, which are left out, so the figures for any edge that is made of them are only a rough guide.", "The remaining notes are on the crystal's structure and ground state.", "A partly filled 5f shell has several states in r²SCAN, and a calculation can end in one that is up to 0.1 eV per atom above the lowest, with another gap and another ranking of the magnetic orders.", "The ground state's moments on neptunium are the spins alone, without the orbital moments that spin–orbit coupling brings. The real moments on neptunium, and their order, may be quite different, or they may vanish.", "r²SCAN puts the filled 5f levels of neptunium too high and the empty ones too low, so the real gap may be much wider than r²SCAN's.", "r²SCAN can choose the wrong magnetic order, or give one to a crystal that really has none."], "caution": "Some of these results are doubtful; see the notes after them.", "structure": {"cell": {"a": 3.872, "b": 12.123, "c": 10.338}, "sites": [["Li", "4c", 0, 0.2492, 0.25], ["Cu", "4c", 0, 0.5231, 0.25], ["Np", "4a", 0, 0, 0], ["S", "4c", 0, 0.914, 0.25], ["S", "8f", 0, 0.3613, 0.5777]], "relaxed_in": "r²SCAN", "starting_structure": "a calculated one from the Open Quantum Materials Database"}, "values": {"electron_mass_mₑ": 7.4, "electron_masses_by_direction_mₑ": {"along a": 3.1, "along b": 13, "along c": "over 50"}, "electron_density_of_states_mass_mₑ": 11, "effective_density_of_conduction_states_at_300_K_per_cm3": 9.2e+20, "distance_to_the_next_conduction_band_of_its_spin_eV": 0.01, "hole_mass_mₑ": 4.8, "hole_masses_by_direction_mₑ": {"along a": 2.5, "along b": 7.8, "along c": 9.6}, "hole_density_of_states_mass_mₑ": 6.7, "effective_density_of_valence_states_at_300_K_per_cm3": 4.4e+20, "distance_to_the_next_valence_band_of_its_spin_eV": 0.0}, "ground_state": {"method": "r²SCAN", "program": "dft", "energy_above_hull_meV_per_atom": 6, "magnetic_order": "antiferromagnetic"}, "notes_on_the_results": {"notes": ["Electrons: 3.06 mₑ along a, 13.3 along b and over 1400 along c, with a harmonic mean of 7.44. Their density-of-states mass, with all bands and valleys, is 11.0 mₑ. At the edge's own wavevector, the next band of its spin lies 0.11 eV higher. Among the states within 0.1 eV of the edge, that vertical distance falls to about 0.01 eV.", "The gap of these bands, 1.02 eV, is well under HSE06's, 2.02, so their edges may be other states than the real ones, or have other shapes.", "The magnetic cell is twice as large as the crystal's primitive cell. That folds the bands, so the next band can be the same one, brought from another wavevector."], "on_the_method": {"known_error": "We have no test on magnets or on bands as narrow as its electrons' and holes', whose masses depend strongly on the functional, and whose real carriers often hop as small polarons."}}, "run_times": {"this_property": ["r²SCAN single point with band energies, 9 runs (24 atoms, 80 k-points, spin-polarised): from 4.3 min to 12 min (both of those: bands at 160 k-points) on 16 vCPUs, summing to 69 min.", "BoltzTraP2, band interpolation and Boltzmann transport (24 atoms, 34 bands, 513 irreducible k-points): 25 s on 4 vCPUs (AMD EPYC).", "Together these used 18 vCPU-hours."]}}